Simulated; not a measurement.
{"formula": "AuAsO4", "space_group": "C2/c", "property": "electric field gradients and quadrupole couplings", "method": {"name": "r²SCAN", "program": "dft", "known_error": "These runs use's own PAW data, which differ from the ground state's."}, "notes": ["The gradients are for atoms at rest. Vzz is the tensor's principal value of largest size. A coupling is the size of eQVzz/h, for the isotope's tabulated quadrupole moment Q (Stone, IAEA, INDC(NDS)-0833, 2021). A site's number counts its element's sites in the structure's order.", "Spin–orbit coupling is left out, which can move the gradients at and beside Au. In our tests it moved some heavy elements' by next to nothing, and Bi's in Bi₂Se₃ by over half.", "The remaining notes are on the crystal's structure and ground state.", "In our tests on compounds of Rh, Ir, Pd, Pt or Au with oxygen or a halogen, the gap in r²SCAN was typically 30 to 50% narrower than HSE06's, which may itself be too wide."], "caution": "Some of these results are doubtful; see the notes after them.", "values": {"sites": {"Au": {"Vzz_1e21_V_per_m2": -4.58, "asymmetry": 0.92, "Vzz_axis": "at 65° to its shortest bond (to O)", "isotope": "197Au", "quadrupole_coupling_size_MHz": 60.6, "highest_NQR_line_MHz": 34.3}, "As": {"Vzz_1e21_V_per_m2": 1.35, "asymmetry": 0.63, "isotope": "75As", "quadrupole_coupling_size_MHz": 10.1, "highest_NQR_line_MHz": 5.4}, "O1": {"Vzz_1e21_V_per_m2": -14.4, "asymmetry": 0.91, "isotope": "17O", "quadrupole_coupling_size_MHz": 8.93, "highest_NQR_line_MHz": 2.4}, "O2": {"Vzz_1e21_V_per_m2": 14.1, "asymmetry": 0.93, "isotope": "17O", "quadrupole_coupling_size_MHz": 8.76, "highest_NQR_line_MHz": 2.34}}}, "structure": {"cell": {"a": 8.029, "b": 5.881, "c": 7.849, "beta": 96.34}, "sites": [["Au", "4c", 0.25, 0.25, 0], ["As", "4e", 0, 0.0658, 0.25], ["O", "8f", 0.0212, 0.229, 0.0742], ["O", "8f", 0.1808, 0.086, 0.7826]], "relaxed_in": "r²SCAN", "starting_structure": "a calculated one from the Materials Project"}, "ground_state": {"method": "r²SCAN", "program": "dft", "energy_above_hull_meV_per_atom": 0, "magnetic_order": "none"}, "notes_on_the_results": {"notes": ["By Löwdin's projections in the DFT code, Au's d orbitals hold 8.95 electrons, and dxy + dx²−y² − (dxz + dyz)/2 − dz² is −0.42, with z along the axis of Vzz. These counts move charge from anions to cations, so they compare only between sites with like neighbours, and to about 0.03 electron. A positive imbalance makes Vzz more positive, but uneven p orbitals, which aren't counted, often outweigh it.", "The gradient at Au is less sure than the known error says. Those of linear gold(I) were 11 to 38% too small, and those of square-planar gold(III) up to 1.9 mm/s off, most of all where the measured one is near zero.", "Where the asymmetry is near 1, Vzz's sign and axis say little."]}, "run_times": {"this_property": ["r²SCAN single point with electric field gradients (12 atoms, 240 k-points): 28 s on 4 vCPUs (Intel Xeon).", "r²SCAN single point (12 atoms, 240 k-points): 11 s on 4 vCPUs (AMD EPYC).", "Together these used 2.6 vCPU-minutes."]}}